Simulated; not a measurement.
{"formula": "Sc4Ni2Pd", "space_group": "R-3m", "property": "plasma frequency and Fermi velocity", "method": {"name": "r²SCAN", "program": "The DFT code and BoltzTraP2 26.3.1", "known_error": "In our tests on 28 metals, its plasma frequencies missed the measured ones by 13% in the median and were mostly too high, most of all in the magnets Fe and FeSn, at 1.7 and 2.6 times the measured."}, "notes": ["BoltzTraP2 interpolated the bands from 169 irreducible k-points. The sums over the Fermi surface are at 300 K, without spin–orbit coupling. The plasma frequency is Drude's, unscreened. All electrons are taken to have one mean free path λ, which isn't calculated. Correlations that make electrons heavier are left out.", "These are the figures of the magnetic order that is given, and can change much with that order."], "caution": "The crystal's structure or ground state is in some doubt; see the notes after the results.", "values": {"plasma_frequency_eV": 3.74, "rms_fermi_velocity_1e5_m_per_s": 3.63, "resistivity_times_mean_free_path_1e-16_ohm_m2": 13.5, "lowest_plasma_frequency_eV": 3.74, "highest_plasma_frequency_eV": 3.75, "resistivity_times_mean_free_path_along_best_axis_1e-16_ohm_m2": 13.5, "resistivity_times_mean_free_path_along_worst_axis_1e-16_ohm_m2": 13.6, "spin_polarisation_of_current_percent": 10}, "structure": {"cell": {"a": 4.498, "c": 21.64}, "sites": [["Sc", "6c", 0, 0, 0.1293], ["Sc", "6c", 0, 0, 0.3808], ["Ni", "6c", 0, 0, 0.2538], ["Pd", "3a", 0, 0, 0]], "relaxed_in": "r²SCAN", "starting_structure": "a calculated one from the Alexandria database"}, "ground_state": {"method": "r²SCAN", "program": "dft", "energy_above_hull_meV_per_atom": 68, "magnetic_order": "ferromagnetic", "kind_of_order_is_decided_in_this_method": false}, "notes_on_the_results": {"notes": ["The plasma frequency is 3.74 eV in the ab plane and 3.75 along c, with a root mean square of 3.74.", "The resistivity times λ is 13.5 × 10⁻¹⁶ Ω m² in the ab plane and 13.6 along c, with a harmonic mean of 13.5.", "The mean plasma frequency is 2.78 eV for the majority spin and 2.51 eV for the minority spin, which add in squares. In these sums the two spins have 0.36 and 0.37 states per eV and atom, with root-mean-square velocities of 3.86 and 3.40 × 10⁵ m/s. With one relaxation time, the current's spin polarisation is 10%, in favour of the majority spin.", "The remaining notes are on the crystal's structure and ground state.", "The magnetic order is undecided, since the lowest states are too close to rank with confidence. DFT often gives a metal weak moments that the real one lacks, so this one's may not be real."]}, "run_times": {"this_property": ["r²SCAN single point with band energies, 3 runs (7 atoms, 864 k-points, spin-polarised): from 17 s (bands at 88 k-points) to 22 s (bands at 320 k-points) on 16 vCPUs (AMD EPYC), summing to 57 s.", "BoltzTraP2, band interpolation and Boltzmann transport, 2 runs (7 atoms, 8 bands): 4 s (88 irreducible k-points) and 4 s (169 irreducible k-points) on 4 vCPUs (AMD EPYC).", "Together these used 16 vCPU-minutes."]}}